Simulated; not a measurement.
{"formula": "LiN3", "space_group": "C2/m", "property": "the elastic constants, and the bulk, shear and Young's moduli, in a hybrid", "method": {"name": "small strains in a hybrid, starting from the crystal as relaxed in r²SCAN0", "program": "dft", "run_in": "r²SCAN0", "as_run": ["The DFT code strained the relaxed crystal in r²SCAN0. Its stresses are corrected for a coarse k-mesh by runs of r²SCAN."], "by_quantity": ["bulk modulus: r²SCAN0, Hill's mean"], "in_general": "The crystal is strained slightly along each independent direction, in the hybrid that relaxed it and its own magnetic order. Each cell's atoms are relaxed on a coarse k-mesh, and r²SCAN's change of stress on a fine one corrects for that, except in a magnetic or correlated insulator, or where a strain nearly closes r²SCAN's gap. The moduli are Hill's means at 0 K. The DFT code relaxes the crystal and each strained cell's atoms, and gives the stresses. Our own scripts combine them and fit the constants."}, "notes": ["The DFT code strained the relaxed crystal in r²SCAN0. Its stresses are corrected for a coarse k-mesh by runs of r²SCAN."], "caution": "Some of these results are doubtful; see the notes after them.", "values": {"bulk_modulus_in_GPa": 41, "shear_modulus_in_GPa": 19, "Young's_modulus_in_GPa": 49}, "structure": {"cell": {"a": 5.512, "b": 3.292, "c": 4.808, "beta": 104.86}, "sites": [["Li", "2a", 0, 0, 0], ["N", "2d", 0, 0.5, 0.5], ["N", "4i", 0.3834, 0, 0.2624]], "relaxed_in": "r²SCAN0", "starting_structure": "a calculated one from the Materials Project"}, "notes_on_the_results": {"notes": ["Elastic constants in GPa (atoms relaxed under strains of about 1%, x along a and y in the plane of a and b): C₁₁ = 76.3, C₁₂ = 21.9, C₁₃ = 15.9, C₂₂ = 59.6, C₂₃ = 22.1, C₃₃ = 155, C₄₄ = 4.3, C₅₅ = 27.2, C₆₆ = 22.1, C₁₅ = 11.6, C₂₅ = 3.3, C₃₅ = 30.1, C₄₆ = −3.5.", "A polycrystal, by Hill's mean: bulk modulus 40.7 GPa, shear modulus 18.8 GPa, Young's modulus 48.8 GPa, Poisson's ratio 0.30. The crystal is so anisotropic that the mean is only a rough guide, since Reuss's and Voigt's bounds put the shear modulus between 11.4 and 26.1 GPa.", "Held at r²SCAN0's lattice and not its own, and with its atoms relaxed, r²SCAN gives a bulk modulus of 42.7 GPa and a shear modulus of 16.3 GPa."]}, "run_times": {"this_calculation": ["r²SCAN relaxation in a fixed cell for the elastic constants, 9 runs (4 atoms, 405 k-points): from 5 s (4 steps) to 9 s (5 steps) on 4 vCPUs (AMD EPYC), summing to 61 s.", "r²SCAN0 relaxation in a fixed cell for the elastic constants, 8 runs (4 atoms, 75 k-points): from 4 s (2 steps) to 7 s (1 step) on 16 vCPUs, summing to 41 s.", "r²SCAN single point for the elastic constants, 16 runs (4 atoms): from 2 s (75 k-points) to 6 s (405 k-points) on 4 vCPUs (AMD EPYC), summing to 58 s.", "Together these used 19 vCPU-minutes."]}}